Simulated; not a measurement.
{"formula": "DyCuS2", "space_group": "Pnma", "property": "Pockels effect", "method": {"name": "the symmetry of the structure as r²SCAN relaxed it, within 0.03 Å", "program": "our DFT code", "known_error": "It is exact for that structure, but the relaxation can lose a weak distortion, and can't find one that the starting structure's symmetry forbids."}, "notes": ["The remaining notes are on the crystal's structure and ground state.", "Dy is calculated as trivalent, with its 4f electrons held in the core, so their moment and levels are left out. Its PAW file is pslibrary's, regenerated with an added f projector that was set by agreement with VASP.", "r²SCAN puts Cu's and Ag's filled d levels too high, so such a compound's gap is typically 0.6 to 1.1 eV too narrow, and can close."], "structure": {"cell": {"a": 13.418, "b": 3.94, "c": 6.237}, "sites": [["Dy", "4c", 0.1341, 0.25, 0.0013], ["Cu", "4c", 0.4567, 0.25, 0.1241], ["S", "4c", 0.2973, 0.25, 0.2564], ["S", "4c", 0.4608, 0.25, 0.7466]], "relaxed_in": "r²SCAN", "starting_structure": "a calculated one from the Materials Project"}, "values": {"largest_r_pm_per_V": 0.0, "largest_n3r_pm_per_V": 0.0, "largest_n3r_over_the_permittivity_along_the_field_pm_per_V": 0.0}, "ground_state": {"method": "r²SCAN", "program": "our DFT code", "energy_above_hull_meV_per_atom": 0, "magnetic_order_without_4f_moments": "none"}, "notes_on_the_results": {"notes": ["It is zero, since the crystal has an inversion centre.", "The remaining notes are on the crystal's structure and ground state.", "The crystal's relaxation began in space group P2_12_12_1 with 16 atoms in the primitive cell, and ended within 0.03 Å of the higher symmetry of space group Pnma."]}}